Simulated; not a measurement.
{"title": "Infrared bands before and after a step. SiH₄(g) → SiH₃* + H*, at neighbouring atoms of two dimers in one row (bare Si and bare Ge) on Si(001)-2×1", "sort": "dissociative adsorption", "process": "epitaxy on Si from the vapour, or its doping, pretreatment or contamination", "equation": "SiH₄(g) → SiH₃* + H*", "surface": "Si(001)-2×1: rows of dimers, eight to a cell. It is clean. The site is neighbouring atoms of two dimers in one row (Si and Ge), which are bare. In the equation, * marks a group on the surface.", "molecules": ["silane"], "series": [{"series": "dissociative adsorption, as the site's atoms change (reaction: SiH₄(g) → SiH₃* + H*; crystal: Si; face: (001)-2×1; cover of the other sites: none; site: neighbouring atoms of two dimers in one row)", "what_changes": "the site's atoms", "here": "at neighbouring atoms of two dimers in one row (bare Si and bare Ge)"}, {"series": "dissociative adsorption, as the site changes (reaction: SiH₄(g) → SiH₃* + H*; crystal: Si; face: (001)-2×1; cover of the other sites: none; site's atoms: Si and Ge)", "what_changes": "the site", "here": "at neighbouring atoms of two dimers in one row (bare Si and bare Ge)"}, {"series": "dissociative adsorption, as the reaction changes (crystal: Si; face: (001)-2×1; cover of the other sites: none; at neighbouring atoms of two dimers in one row (bare Si and bare Ge))", "what_changes": "the reaction", "here": "SiH₄(g) → SiH₃* + H*"}], "method": {"structures": "The slab has 7 atomic layers, and was built at the bulk's r²SCAN+rVV10 lattice constants. Its lowest two layers are held, as is the underside's ending of H. The top's reconstruction and cover were chosen, and weren't tested against others. A learned potential (or in a few steps a rule) proposed the step's product, and r²SCAN+rVV10 in our DFT code relaxed it and the surface before the step. Lower forms may exist. The periodic cell is 15.37 by 15.37 Å at 90°, with about 10 Å of vacuum along z. For this record each method relaxed all but the 64 held atoms again, in that same cell, by our quasi-Newton optimiser on VASP's forces, to 0.015 eV/Å unless a doubt says otherwise.", "dft": "Plane-wave PAW DFT in VASP 6.6.1, with a cutoff of 520 eV, the single k-point (0.25, 0.25), Gaussian smearing of 0.02 eV, a dipole correction, and no spin unless a note says so. A value is r²SCAN+rVV10's unless it names another method.", "vibrations": "Each method's force constants are from central differences of its forces, at ±0.03 Å, or ±0.015 Å for an H on C, N, O, F or another H. Only the atoms whose positions are listed move: the added and the reacting groups, some other groups whose bond to H the step stretches, shortens or turns, and some of the atoms that hold them. The others are held in place, and atoms that a translation of the slab relates share their constants.", "bands": "A band gathers nearby modes with one assignment, and gives their summed intensity and their mean wavenumber, weighted by the intensities of r²SCAN+rVV10's modes. Another method's modes, and those with every moving H replaced by D, are matched by overlap, and left out where that is poor. Modes under 300 cm⁻¹ aren't given, nor the slab's own, nor most that are dark because like groups move out of phase. A band's coupling is the kinetic energy that the held neighbours would have as free masses, as a share of its own. It's stated from 4%, where the band is less sure, and the band is left out from 8%, or from 30% for a ligand's own motion. Some that are given still lie among the slab's own phonons, and would mix with them.", "assignments": "Our code makes the assignments, by each bond's share of the potential energy and the bends' kinetic energies. Shares are rough for bends, and for bonds in a ring or a bridge, so a name with a share under half is unsure too. “On” lists a group's bonded neighbours, and a dash says nothing of a bond's order. Symmetric and antisymmetric compare a bridge's bonds to like atoms, and otherwise the like bonds of the atom that is named first. A force constant is the Cartesian one between the bond's two atoms, along the bond, and not a valence one.", "intensities": "An intensity is the usual double-harmonic one, per mole of cells, for only the named directions of the field. The normal one is from the slope of the whole cell's dipole, so it includes the slab's screening, and is that for a field in the vacuum. That slope is found from the forces in fields of ±0.1 V/Å. No in-plane one is given for a structure with spin, a gap under 0.5 eV or Born charges that failed our checks, where a band that looks weak may be strong for a field along the surface.", "anharmonicity": "“With anharmonicity” is an estimate for stretches of H, which takes each bond as a Morse oscillator whose exponent is from DFT's forces at ±0.06 Å, with one exponent for all of a carbon's H. It's rough for hydrogen-bonded groups."}, "known_errors": ["Against 31 measured bands of groups on semiconductors, r²SCAN+rVV10's wavenumbers (with anharmonicity for stretches of H, and otherwise harmonic) are a median 0.6% off, or 12 cm⁻¹, with 12 too high. 30 are within 6%, and the worst is 7% off. Of 23 differences of 20 cm⁻¹ or more between like bands, 23 have the right sign, and their median error is 30%. That passed our marks, which were a median of 2.5%, nine in ten within 6%, four signs in five, and differences to 50%.", "Intensities weren't checked on surfaces. In 21 measured bands of 8 small gases, r²SCAN+rVV10's are a median 18% off, and lie between 0.7 and 1.6 times the measured ones, which are themselves unsure by 10 to 20%.", "On 10 structures, letting one more shell of atoms move moved the bands above 1200 cm⁻¹ by a median of under 0.1% (at most 0.9%), and moved or split the lower ones by a median 0.7% (at most 7.4%). The former's intensities of over 10 km/mol changed by a median of under 1% (at most 87%).", "On 10 structures, a cutoff of 800 eV with finer grids (or on a metal a finer k-mesh and semicore shells) moved the bands above 1200 cm⁻¹ by a median 0.4% (at most 0.9%), and moved or split the lower ones by a median 0.2% (at most 2.1%). The former's intensities of over 10 km/mol changed by a median 3% (at most 25%).", "Wavenumbers are unscaled, and are for this one structure at rest, with its periodic images moving in phase. Overtones, Fermi resonances, line widths, temperature, other conformers and sites, and coupling to groups that are held are all left out."], "after_the_step": {"moving_atoms": "GeSi₂H₄", "modes_given": "12 of 21", "bands": [{"assignment": "antisymmetric Si–H stretch of SiH₃ on Ge", "at": "Si145", "modes": 2, "harmonic_per_cm": {"r²SCAN+rVV10": 2227, "rev-vdW-DF2": 2155, "PBEsol": 2161}, "range_per_cm": [2224, 2231], "with_anharmonicity_per_cm": 2150, "harmonic_with_D_per_cm": 1609, "normal_intensity_km_per_mol": {"r²SCAN+rVV10": 7.5, "rev-vdW-DF2": 10, "PBEsol": 4.0}, "bond_Å": {"r²SCAN+rVV10": 1.483, "rev-vdW-DF2": 1.495, "PBEsol": 1.497}, "force_constant_eV_per_Å2": 16.9}, {"assignment": "symmetric Si–H stretch of SiH₃ on Ge", "at": "Si145", "modes": 1, "harmonic_per_cm": {"r²SCAN+rVV10": 2207, "rev-vdW-DF2": 2131, "PBEsol": 2139}, "with_anharmonicity_per_cm": 2130, "harmonic_with_D_per_cm": 1569, "normal_intensity_km_per_mol": {"r²SCAN+rVV10": 20, "rev-vdW-DF2": 17, "PBEsol": 18}, "bond_Å": {"r²SCAN+rVV10": 1.483, "rev-vdW-DF2": 1.495, "PBEsol": 1.498}, "force_constant_eV_per_Å2": 16.9}, {"assignment": "Si–H stretch of SiH on three Si", "at": "Si11", "modes": 1, "harmonic_per_cm": {"r²SCAN+rVV10": 2148, "rev-vdW-DF2": 2065, "PBEsol": 2078}, "with_anharmonicity_per_cm": 2066, "harmonic_with_D_per_cm": 1545, "normal_intensity_km_per_mol": {"r²SCAN+rVV10": 11, "rev-vdW-DF2": 12, "PBEsol": 9.7}, "bond_Å": {"r²SCAN+rVV10": 1.494, "rev-vdW-DF2": 1.508, "PBEsol": 1.509}, "force_constant_eV_per_Å2": 15.9}, {"assignment": "antisymmetric deformation of SiH₃ on Ge", "at": "Si145", "modes": 2, "harmonic_per_cm": {"r²SCAN+rVV10": 937, "rev-vdW-DF2": 905, "PBEsol": 888}, "harmonic_with_D_per_cm": 672, "normal_intensity_km_per_mol": {"r²SCAN+rVV10": 1.6, "rev-vdW-DF2": 1.6, "PBEsol": 0.7}}, {"assignment": "umbrella of SiH₃ on Ge", "at": "Si145", "modes": 1, "harmonic_per_cm": {"r²SCAN+rVV10": 850, "rev-vdW-DF2": 821, "PBEsol": 798}, "harmonic_with_D_per_cm": 630, "normal_intensity_km_per_mol": {"r²SCAN+rVV10": 150, "rev-vdW-DF2": 140, "PBEsol": 130}}, {"assignment": "bend of SiH on three Si", "at": "Si11", "modes": 2, "harmonic_per_cm": {"r²SCAN+rVV10": 623, "rev-vdW-DF2": 597, "PBEsol": 587}, "range_per_cm": [617, 631], "harmonic_with_D_per_cm": 458, "normal_intensity_km_per_mol": {"r²SCAN+rVV10": 0.0, "rev-vdW-DF2": 0.0, "PBEsol": 0.0}}, {"assignment": "rock of SiH₃ on Ge", "at": "Si145", "modes": 2, "harmonic_per_cm": {"r²SCAN+rVV10": 509, "rev-vdW-DF2": 488, "PBEsol": 481}, "range_per_cm": [508, 514], "harmonic_with_D_per_cm": 380, "normal_intensity_km_per_mol": {"r²SCAN+rVV10": 0.7, "rev-vdW-DF2": 0.6, "PBEsol": 0.4}}, {"assignment": "Ge–Si stretch of SiH₃ on Ge", "at": "Si145", "modes": 1, "harmonic_per_cm": {"r²SCAN+rVV10": 352, "rev-vdW-DF2": 337, "PBEsol": 342}, "harmonic_with_D_per_cm": 340, "normal_intensity_km_per_mol": {"r²SCAN+rVV10": 0.0, "rev-vdW-DF2": 0.0, "PBEsol": 0.0}, "bond_Å": {"r²SCAN+rVV10": 2.372, "rev-vdW-DF2": 2.387, "PBEsol": 2.375}, "force_constant_eV_per_Å2": 8.5}], "agreement": "rev-vdW-DF2's wavenumbers lie a mean 3.7% below r²SCAN+rVV10's, and it agrees on the order of 6 of 6 pairs of bands 20 to 200 cm⁻¹ apart. PBEsol's wavenumbers lie a mean 4.3% below r²SCAN+rVV10's, and it agrees on the order of 6 of 6 pairs of bands 20 to 200 cm⁻¹ apart.", "positions_Å": "Si11 8.44 7.66 13.76; Ge15 8.36 11.52 13.75; Si145 7.71 11.64 16.03; H146 7.81 7.68 15.11; H147 6.23 11.63 16.08; H148 8.25 10.48 16.78; H149 8.22 12.91 16.62"}, "difference_spectrum": {"about": "r²SCAN+rVV10's harmonic spectrum of the moving groups alone, after the step less before, for a field along the normal, with Gaussian lines 20 cm⁻¹ wide at half height. These are its largest peaks above 1000 cm⁻¹ that come from the bands given, each as the km/mol of one line of the same height. A band that only shifts makes a loss beside a gain, though one of the two can be too low or too weak to be listed. Gases aren't included. Nor are any groups that were held, whose intensities can change by as much or more, as an adsorbate screens or turns them.", "peaks": [{"per_cm": 2207, "gain": 20, "mostly": "symmetric Si–H stretch of SiH₃ on Ge"}, {"per_cm": 2148, "gain": 11, "mostly": "Si–H stretch of SiH on three Si"}]}, "notes": ["No bands were calculated before the step, where the reacting site has only bare atoms."], "run_times": ["r²SCAN+rVV10 relaxation in VASP, after a rough warm-up in PBEsol (149 atoms): 1,484 s on 32 vCPUs (Intel Xeon).", "r²SCAN+rVV10 force constants and dipole derivatives by finite differences in VASP, after a rough warm-up in PBEsol, 2 runs (149 atoms): 8,342 to 9,300 s each on 32 vCPUs (AMD EPYC).", "r²SCAN+rVV10 forces in two fields along the normal in VASP, after a rough warm-up in PBEsol (149 atoms): 1,153 s on 32 vCPUs (AMD EPYC).", "rev-vdW-DF2 relaxation in VASP, after a rough warm-up in PBEsol (149 atoms): 1,284 s on 16 vCPUs (AMD EPYC).", "rev-vdW-DF2 force constants and dipole derivatives by finite differences in VASP, after a rough warm-up in PBEsol (149 atoms): 11,812 s on 16 vCPUs (Intel Xeon).", "rev-vdW-DF2 forces in two fields along the normal in VASP, after a rough warm-up in PBEsol (149 atoms): 1,043 s on 16 vCPUs (AMD EPYC).", "PBEsol relaxation in VASP, after a rough warm-up in PBEsol (149 atoms): 1,257 s on 16 vCPUs (AMD EPYC).", "PBEsol force constants and dipole derivatives by finite differences in VASP, after a rough warm-up in PBEsol (149 atoms): 7,299 s on 16 vCPUs (AMD EPYC).", "PBEsol forces in two fields along the normal in VASP, after a rough warm-up in PBEsol (149 atoms): 883 s on 16 vCPUs (AMD EPYC)."]}